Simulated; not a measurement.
{"formula": "CeNH", "space_group": "F-43m", "property": "Bader charges", "method": {"name": "r²SCAN, with Bader's analysis of the density", "program": "our DFT code", "known_error": "In our tests on over 100 crystals, our DFT code's and VASP's mean charges of an element differed by 0.01 e in the median, and by about 0.3 e at most, in perchlorates, where our DFT code's match a calculation with all the electrons."}, "notes": ["A Bader charge is not an oxidation state: in a salt it's usually smaller, and in an alloy it also counts how the atoms share the space.", "Our own script averages the atoms' charges, and gives any maximum of the density on a bond between two like atoms of a non-metal or metalloid to those atoms.", "The remaining notes are on the crystal's structure and ground state.", "The gap in r²SCAN is typically 20 to 30% too narrow, by our tests."], "values": {"mean_charges_e": {"Ce": 2.04, "N": -1.49, "H": -0.56}, "mean_basin_volumes_Å3": {"Ce": 17.0, "N": 15.6, "H": 7.3}}, "structure": {"cell": {"a": 5.422}, "sites": [["Ce", "4a", 0, 0, 0], ["N", "4c", 0.25, 0.25, 0.25], ["H", "4d", 0.75, 0.75, 0.75]], "relaxed_in": "r²SCAN", "starting_structure": "a calculated one from the Alexandria database"}, "ground_state": {"method": "r²SCAN", "program": "our DFT code", "energy_above_hull_meV_per_atom": 0, "magnetic_order": "none"}, "run_times": {"this_property": ["Our DFT code, r²SCAN single point with Bader charges (3 atoms, 1,024 k-points): 5 s on 4 vCPUs (Intel Xeon)."]}}